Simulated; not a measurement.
{"formula": "Ce4Y11S22", "space_group": "C2/m", "property": "a calculation that gave no result", "of": {"calculation": "the analysis of the Fermi level"}, "method": {"name": "the analysis of the Fermi level, for the crystal as relaxed in r²SCAN", "program": "dft"}, "notes": ["The remaining notes are on the crystal's structure and ground state.", "r²SCAN leaves the 4f electron of trivalent Ce at the Fermi level, which can make an insulator a metal. A partly filled 4f shell has several states in r²SCAN, and a calculation can end in one that is up to 0.1 eV per atom above the lowest.", "r²SCAN can give a metal moments that are too large, or that the real one lacks, and can choose the wrong order."], "caution": "The crystal's structure or ground state is in some doubt; see the notes after the results.", "structure": {"cell": {"a": 39.374, "b": 3.978, "c": 11.402, "beta": 91.72}, "sites": [["Ce", "4i", 0.1049, 0, 0.0101], ["Ce", "4i", 0.3676, 0, 0.3488], ["Y", "2a", 0, 0, 0], ["Y", "4i", 0.0703, 0, 0.3586], ["Y", "4i", 0.2023, 0, 0.9413], ["Y", "4i", 0.2645, 0, 0.3527], ["Y", "4i", 0.3418, 0, 0.6994], ["Y", "4i", 0.4616, 0, 0.2709], ["S", "4i", 0.0078, 0, 0.241], ["S", "4i", 0.0879, 0, 0.7526], ["S", "4i", 0.1355, 0, 0.452], ["S", "4i", 0.1684, 0, 0.1493], ["S", "4i", 0.1884, 0, 0.6905], ["S", "4i", 0.2552, 0, 0.1196], ["S", "4i", 0.2796, 0, 0.5916], ["S", "4i", 0.3507, 0, 0.0929], ["S", "4i", 0.4068, 0, 0.7897], ["S", "4i", 0.4425, 0, 0.4925], ["S", "4i", 0.4531, 0, 0.0311]], "relaxed_in": "r²SCAN", "starting_structure": "a calculated one from the Materials Project"}, "ground_state": {"method": "r²SCAN", "program": "dft", "energy_above_hull_meV_per_atom": 0, "magnetic_order": "antiferromagnetic", "kind_of_order_is_decided_in_this_method": false}, "notes_on_the_results": {"notes": ["The DFT code has no result, since this run didn't finish.", "The remaining notes are on the crystal's structure and ground state.", "The magnetic order is undecided, since the lowest states are too close to rank with confidence.", "The ground state's Fermi level lies about 0.8 eV above a gap of about 0.9 eV, with 5 electrons between them for every 37 atoms."]}, "run_times": {"this_calculation": ["r²SCAN single point with density of states, with its SCF unconverged, 2 runs (74 atoms, 45 k-points, 216-point k-mesh for the density of states, spin-polarised): 68 min to 2.1 h each on 32 vCPUs (AMD EPYC).", "r²SCAN single point with density of states, out of memory (74 atoms, 45 k-points, 216-point k-mesh for the density of states, spin-polarised): 5 s on 32 vCPUs (AMD EPYC).", "Together these used 103 vCPU-hours."]}}